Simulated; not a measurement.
{"formula": "Cs3TlU2Te6", "space_group": "C2/m", "property": "Bader charges", "method": {"name": "r²SCAN+rVV10, with Bader's analysis of the density", "program": "our DFT code", "known_error": "In our tests on over 100 crystals, our DFT code's and VASP's mean charges of an element differed by 0.01 e in the median, and by about 0.3 e at most, in perchlorates, where our DFT code's match a calculation with all the electrons."}, "notes": ["A Bader charge is not an oxidation state: in a salt it's usually smaller, and in an alloy it also counts how the atoms share the space.", "Our own script averages the atoms' charges, and gives any maximum of the density on a bond between two like atoms of a non-metal or metalloid to those atoms.", "Electrons between the atoms, as in an electride, count as an atom's unless the density has a maximum there.", "The values leave out spin–orbit coupling.", "The remaining notes are on the crystal's structure and ground state.", "A partly filled 5f shell has several states in r²SCAN, and a calculation can end in one that is up to 0.1 eV per atom above the lowest, with another gap and another ranking of the magnetic orders. In our tests, r²SCAN's volumes for metals with moments on uranium ran from 4% too small to 7% too large.", "DFT can miss strong correlation in the 5f bands of uranium, so the real states at the Fermi level may be quite different.", "The ground state's two gaps alone don't show whether spin–orbit coupling has inverted the bands.", "r²SCAN+rVV10 can give a metal moments that are too large, or that the real one lacks, and can choose the wrong order."], "caution": "The crystal's structure or ground state is in some doubt; see the notes after the results.", "values": {"mean_charges_e": {"Cs": 0.76, "Tl": 0.42, "U": 1.77, "Te": -1.04}, "mean_basin_volumes_Å3": {"Cs": 40.8, "Tl": 32.1, "U": 23.6, "Te": 48.7}}, "structure": {"cell": {"a": 8.103, "b": 13.928, "c": 9.158, "beta": 106.73}, "sites": [["Cs", "2a", 0, 0, 0], ["Cs", "4g", 0, 0.3488, 0], ["Tl", "2d", 0, 0.5, 0.5], ["U", "4h", 0, 0.1683, 0.5], ["Te", "4i", 0.1998, 0, 0.6886], ["Te", "8j", 0.2488, 0.3175, 0.6976]], "relaxed_in": "r²SCAN+rVV10", "starting_structure": "a calculated one from the Alexandria database"}, "ground_state": {"method": "r²SCAN+rVV10", "program": "our DFT code", "energy_above_hull_meV_per_atom": 0, "magnetic_order": "ferromagnetic", "kind_of_order_is_decided_in_this_method": false}, "notes_on_the_results": {"notes": ["The remaining notes are on the crystal's structure and ground state.", "The ground state's moments on uranium are the spins alone, without the orbital moments that spin–orbit coupling brings. The real moments on uranium, and their order, may be quite different, and in many such metals they vanish.", "The magnetic order is undecided, since the lowest states are too close to rank with confidence.", "The ground state's bands, in r²SCAN+rVV10, touch or overlap only slightly, and that functional can close a real gap."]}, "run_times": {"this_property": ["Our DFT code, r²SCAN+rVV10 single point with Bader charges (12 atoms, 192 k-points, spin-polarised): 3.0 min on 16 vCPUs (Intel Xeon)."]}}